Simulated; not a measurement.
{"series": "Guests as interstitials at the coincidence interface of Al3Sc(111) with two sheets of graphene", "what_changes": "the guest", "about": "These values are gathered from the members' own records, and the series may have further members that aren't given here. A pair of members is compared in the methods that have both. The methods disagree on it if two put it in opposite orders, each by more than any stated margin, and it's otherwise too close to tell if one is within that margin. Signs are counted likewise. A percentage is null where the mean size is within the margin. Agreement between methods doesn't show that they're right.", "quantities": [{"quantity": "segregation energy, in eV: the guest's lowest form at the interface less its lowest in the bulk, so negative where it's bound", "methods_and_checks": ["r²SCAN+rVV10 relaxations, from a learned potential's search, with the other methods as single points on those structures, scaled to their own lattices. They're at 0 K, with one guest in a small periodic cell. A guest is kept to its named sort of site, in the bulk too, though it may prefer another. In our tests on 6 cases at interfaces, twice the area moved the lowest segregation energy by 0.04 eV on average (8% of the mean size, and at most 0.11 eV), and the change in the work of separation by 0.07 eV on average (8% of the mean size, and at most 0.18 eV). Harder searches on other potentials found a form over 0.05 eV lower, in the bulk or at the interface, in none of 20 random cases, and on the faces in 4 of 20. None of those tests had a compound wire or SiO2. An added guest in a conducting compound has many forms. Too few measurements could be compared to pass or fail our segregation energies at interfaces. Against the only one, a loosely measured enthalpy at Al's interface with Al₂O₃, r²SCAN bound the guest too weakly, by 57% of the measured size."], "members": [{"member": "H as an interstitial", "r²SCAN+rVV10": -1.22, "rev-vdW-DF2": -1.11, "RPBE+D4": -1.1}, {"member": "B as an interstitial", "r²SCAN+rVV10": -0.98, "rev-vdW-DF2": -0.71, "RPBE+D4": -0.76}, {"member": "C as an interstitial", "r²SCAN+rVV10": -0.64, "rev-vdW-DF2": -0.61, "RPBE+D4": -0.62}, {"member": "N as an interstitial", "r²SCAN+rVV10": -0.61, "rev-vdW-DF2": -0.61, "RPBE+D4": -0.6}, {"member": "O as an interstitial", "r²SCAN+rVV10": -1.64, "rev-vdW-DF2": -1.43, "RPBE+D4": -1.65}, {"member": "F as an interstitial", "r²SCAN+rVV10": -2.43, "rev-vdW-DF2": -2.18, "RPBE+D4": -2.47}], "agreement": {"margin": 0.05, "all methods": {"on_each_member's_sign": {"agree": 6, "disagree": 0}, "on_each_pair's_order": {"agree": 14, "disagree": 0, "too_close_to_tell": 1}}, "rev-vdW-DF2 against r²SCAN+rVV10": {"on_each_member's_sign": {"agree": 6, "disagree": 0}, "on_each_pair's_order": {"agree": 14, "disagree": 0, "too_close_to_tell": 1}, "mean_difference": 0.145, "mean_absolute_difference_as_percent_of_the_mean_size": 11.6, "mean_absolute_difference_in_changes_between_members_as_percent_of_their_mean_size": 17.1}, "RPBE+D4 against r²SCAN+rVV10": {"on_each_member's_sign": {"agree": 6, "disagree": 0}, "on_each_pair's_order": {"agree": 14, "disagree": 0, "too_close_to_tell": 1}, "mean_difference": 0.0533, "mean_absolute_difference_as_percent_of_the_mean_size": 5.6, "mean_absolute_difference_in_changes_between_members_as_percent_of_their_mean_size": 13.8}}}, {"quantity": "change in the ideal work of separation, in eV for each guest, when the interface is parted into two free faces, with the guest on the face of the wire", "methods_and_checks": ["r²SCAN+rVV10 relaxations, from a learned potential's search, with the other methods as single points on those structures, scaled to their own lattices. They're at 0 K, with one guest in a small periodic cell. A guest is kept to its named sort of site, in the bulk too, though it may prefer another. In our tests on 6 cases at interfaces, twice the area moved the lowest segregation energy by 0.04 eV on average (8% of the mean size, and at most 0.11 eV), and the change in the work of separation by 0.07 eV on average (8% of the mean size, and at most 0.18 eV). Harder searches on other potentials found a form over 0.05 eV lower, in the bulk or at the interface, in none of 20 random cases, and on the faces in 4 of 20. None of those tests had a compound wire or SiO2. An added guest in a conducting compound has many forms. This sort missed its lab check, of the sign of a guest's effect on adhesion. With the guest in the lowest form that counted on either face, r²SCAN (in some cases r²SCAN+rVV10) had the right sign in 12 of 13 cases where it lowers a measured adhesion, and in 6 of 11 where it raises one (3 of 11 before we found values on oxides' faces unsound, and stopped counting them). With the guest kept on the wire's face those were 9 of 13 and 9 of 11. Most of the measurements are loose, and a bare face can be far more reactive than a real one."], "members": [{"member": "H as an interstitial", "r²SCAN+rVV10": 0.02, "rev-vdW-DF2": 0.02, "RPBE+D4": 0.0}, {"member": "C as an interstitial", "note": "In r²SCAN+rVV10, on the faces, the final single point has forces of up to 0.38 eV/Å, so the form may lie somewhat lower.", "r²SCAN+rVV10": 0.01, "rev-vdW-DF2": 0.01, "RPBE+D4": 0.03}, {"member": "N as an interstitial", "r²SCAN+rVV10": -0.01, "rev-vdW-DF2": -0.01, "RPBE+D4": 0.0}, {"member": "O as an interstitial", "r²SCAN+rVV10": -0.01, "rev-vdW-DF2": -0.04, "RPBE+D4": -0.01}, {"member": "F as an interstitial", "r²SCAN+rVV10": -0.1, "rev-vdW-DF2": -0.14, "RPBE+D4": -0.2}], "agreement": {"margin": 0.05, "all methods": {"on_each_member's_sign": {"agree": 1, "disagree": 0, "too_close_to_tell": 4}, "on_each_pair's_order": {"agree": 4, "disagree": 0, "too_close_to_tell": 6}}, "rev-vdW-DF2 against r²SCAN+rVV10": {"on_each_member's_sign": {"agree": 1, "disagree": 0, "too_close_to_tell": 4}, "on_each_pair's_order": {"agree": 4, "disagree": 0, "too_close_to_tell": 6}, "mean_difference": -0.014, "mean_absolute_difference_as_percent_of_the_mean_size": null, "mean_absolute_difference_in_changes_between_members_as_percent_of_their_mean_size": 42.3}, "RPBE+D4 against r²SCAN+rVV10": {"on_each_member's_sign": {"agree": 1, "disagree": 0, "too_close_to_tell": 4}, "on_each_pair's_order": {"agree": 4, "disagree": 0, "too_close_to_tell": 6}, "mean_difference": -0.018, "mean_absolute_difference_as_percent_of_the_mean_size": null, "mean_absolute_difference_in_changes_between_members_as_percent_of_their_mean_size": 103.8}}}, {"quantity": "change in the ideal work of separation, in eV for each guest, when the interface is parted into two free faces, with the guest on the face of the other material", "methods_and_checks": ["r²SCAN+rVV10 relaxations, from a learned potential's search, with the other methods as single points on those structures, scaled to their own lattices. They're at 0 K, with one guest in a small periodic cell. A guest is kept to its named sort of site, in the bulk too, though it may prefer another. In our tests on 6 cases at interfaces, twice the area moved the lowest segregation energy by 0.04 eV on average (8% of the mean size, and at most 0.11 eV), and the change in the work of separation by 0.07 eV on average (8% of the mean size, and at most 0.18 eV). Harder searches on other potentials found a form over 0.05 eV lower, in the bulk or at the interface, in none of 20 random cases, and on the faces in 4 of 20. None of those tests had a compound wire or SiO2. An added guest in a conducting compound has many forms. This sort missed its lab check, of the sign of a guest's effect on adhesion. With the guest in the lowest form that counted on either face, r²SCAN (in some cases r²SCAN+rVV10) had the right sign in 12 of 13 cases where it lowers a measured adhesion, and in 6 of 11 where it raises one (3 of 11 before we found values on oxides' faces unsound, and stopped counting them). With the guest kept on the wire's face those were 9 of 13 and 9 of 11. Most of the measurements are loose, and a bare face can be far more reactive than a real one."], "members": [{"member": "H as an interstitial", "r²SCAN+rVV10": 1.9, "rev-vdW-DF2": 1.87, "RPBE+D4": 1.98}, {"member": "C as an interstitial", "note": "In r²SCAN+rVV10, on the faces, the final single point has forces of up to 0.38 eV/Å, so the form may lie somewhat lower.", "r²SCAN+rVV10": 6.07, "rev-vdW-DF2": 5.87, "RPBE+D4": 5.89}, {"member": "N as an interstitial", "r²SCAN+rVV10": 5.56, "rev-vdW-DF2": 5.52, "RPBE+D4": 5.51}, {"member": "O as an interstitial", "r²SCAN+rVV10": 5.64, "rev-vdW-DF2": 5.35, "RPBE+D4": 5.39}, {"member": "F as an interstitial", "r²SCAN+rVV10": 3.81, "rev-vdW-DF2": 3.52, "RPBE+D4": 3.5}], "agreement": {"margin": 0.05, "all methods": {"on_each_member's_sign": {"agree": 5, "disagree": 0}, "on_each_pair's_order": {"agree": 9, "disagree": 1}}, "rev-vdW-DF2 against r²SCAN+rVV10": {"on_each_member's_sign": {"agree": 5, "disagree": 0}, "on_each_pair's_order": {"agree": 9, "disagree": 1}, "mean_difference": -0.17, "mean_absolute_difference_as_percent_of_the_mean_size": 3.7, "mean_absolute_difference_in_changes_between_members_as_percent_of_their_mean_size": 7.6}, "RPBE+D4 against r²SCAN+rVV10": {"on_each_member's_sign": {"agree": 5, "disagree": 0}, "on_each_pair's_order": {"agree": 9, "disagree": 1}, "mean_difference": -0.142, "mean_absolute_difference_as_percent_of_the_mean_size": 3.8, "mean_absolute_difference_in_changes_between_members_as_percent_of_their_mean_size": 9.6}}}]}